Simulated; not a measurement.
{"formula": "La6YTe8", "space_group": "Fm-3m", "property": "Bader charges", "method": {"name": "r²SCAN+rVV10, with Bader's analysis of the density", "program": "our DFT code", "known_error": "In our tests on over 100 crystals, our DFT code's and VASP's mean charges of an element differed by 0.01 e in the median, and by about 0.3 e at most, in perchlorates, where our DFT code's match a calculation with all the electrons."}, "notes": ["Sites are numbered by element in the order of the structure's list, and are given only where an element's atoms differ by 0.05 e or more.", "A Bader charge is not an oxidation state: in a salt it's usually smaller, and in an alloy it also counts how the atoms share the space.", "Our own script averages the atoms' charges, and gives any maximum of the density on a bond between two like atoms of a non-metal or metalloid to those atoms.", "Electrons between the atoms, as in an electride, count as an atom's unless the density has a maximum there.", "The values leave out spin–orbit coupling."], "values": {"mean_charges_e": {"La": 1.55, "Y": 1.78, "Te": -1.39}, "charges_of_unlike_sites_e": {"Te1": -1.48, "Te2": -1.36}, "mean_basin_volumes_Å3": {"La": 24.4, "Y": 17.5, "Te": 45.5}}, "structure": {"cell": {"a": 12.85}, "sites": [["La", "24d", 0, 0.25, 0.25], ["Y", "4a", 0, 0, 0], ["Te", "8c", 0.25, 0.25, 0.25], ["Te", "24e", 0.2453, 0, 0]], "relaxed_in": "r²SCAN+rVV10", "starting_structure": "a calculated one from the Alexandria database"}, "ground_state": {"method": "r²SCAN+rVV10", "program": "our DFT code", "energy_above_hull_meV_per_atom": 5, "magnetic_order": "none"}, "run_times": {"this_property": ["Our DFT code, r²SCAN+rVV10 single point with Bader charges (15 atoms, 6×6×6 k-mesh): 18 s on 16 vCPUs (AMD EPYC)."]}}